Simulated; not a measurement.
{"formula": "BaY2Se4", "space_group": "Pnma", "property": "spin–orbit splittings at the band edges", "method": {"name": "r²SCAN with spin–orbit coupling", "program": "dft", "known_error": "In our tests on 11 semiconductors with no atom heavier than tellurium, r²SCAN's split-off energies were typically 5% under the measured ones (in Carrier and Wei, arXiv:cond-mat/0403409), while its gaps are usually too narrow, and its spin splittings have had only one test against measurement (Sakano et al., arXiv:1205.3005)."}, "notes": ["The bands, and so the gap, were made self-consistent with spin–orbit coupling, with no atom moved.", "The crystal has an inversion, which with time reversal keeps every level twofold, so no band's spins are split.", "The remaining notes are on the crystal's structure and ground state.", "The gap in r²SCAN+rVV10 is typically 20 to 30% too narrow, by our tests."], "structure": {"cell": {"a": 12.729, "b": 4.182, "c": 15.1}, "sites": [["Ba", "4c", 0.2408, 0.25, 0.1645], ["Y", "4c", 0.0648, 0.25, 0.3915], ["Y", "4c", 0.0795, 0.25, 0.9003], ["Se", "4c", 0.0855, 0.25, 0.5773], ["Se", "4c", 0.2935, 0.25, 0.8363], ["Se", "4c", 0.3733, 0.25, 0.5253], ["Se", "4c", 0.4762, 0.25, 0.2832]], "relaxed_in": "r²SCAN+rVV10", "starting_structure": "a calculated one from the Materials Project"}, "values": {"r²SCAN_gap_without_the_coupling_eV": 1.76, "r²SCAN_gap_with_the_coupling_eV": 1.68, "valence_top_at": "Γ", "conduction_bottom_at": "Γ", "valence_spin_splitting_meV": 0, "valence_spin_splitting_coefficient_α_eV_Å": 0, "conduction_spin_splitting_meV": 0, "conduction_spin_splitting_coefficient_α_eV_Å": 0}, "ground_state": {"method": "r²SCAN+rVV10", "program": "dft", "energy_above_hull_meV_per_atom": 0, "magnetic_order": "none"}, "notes_on_the_results": {"notes": ["Without the coupling, neither edge is a threefold level that lies clear of the other bands, so no split-off energy is given."]}, "run_times": {"this_property": ["r²SCAN single point (28 atoms, 12 k-points): 32 s on 4 vCPUs (AMD EPYC).", "r²SCAN single point (28 atoms, 60 k-points): 16 s on 16 vCPUs (AMD EPYC).", "r²SCAN single point with band energies (28 atoms, 12 k-points, bands at 45 k-points): 28 s on 16 vCPUs (AMD EPYC).", "r²SCAN single point with band energies (28 atoms, 12 k-points, bands at 4 k-points): 37 s on 4 vCPUs (AMD EPYC).", "r²SCAN+SOC single point with band energies (28 atoms, 12 k-points, with a search for the band edges over many further k-points): 1.9 min on 16 vCPUs (AMD EPYC).", "Together these used 46 vCPU-minutes."]}}